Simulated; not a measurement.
{"formula": "Li5La5Si4N12", "space_group": "P-4b2", "property": "point defect", "of": {"defect": "Li vacancy", "site": ["Li", "8i", 0.1153, 0.293, 0.1443]}, "method": {"name": "DD-RSH-CAM supercell at one k-point, with the atoms held where r²SCAN left them after a search in PBEsol, and corrected for its size", "program": "VASP 6.6.1, with our DFT code for the band gap and the permittivities, and pydefect 0.10.1 for the correction"}, "notes": ["Only the nearest neighbours are listed, so longer bonds may be left out.", "The remaining notes are on the crystal's structure and ground state.", "The gap in r²SCAN is typically 20 to 30% too narrow, by our tests."], "caution": "Some of these results are doubtful; see the notes after them.", "values": {"host_band_gap_eV": 3.99, "stable_charges": [0, -1], "further_charges_may_be_stable": true, "transition_levels": [{"charges": "0/-1", "above_valence_band_eV": 0.85, "below_conduction_band_eV": 3.14}]}, "structure": {"cell": {"a": 11.043, "c": 5.586}, "sites": [["Li", "2c", 0, 0.5, 0], ["Li", "8i", 0.1153, 0.293, 0.1443], ["La", "2d", 0, 0.5, 0.5], ["La", "8i", 0.1178, 0.8773, 0.2672], ["Si", "8i", 0.1105, 0.7323, 0.7628], ["N", "4g", 0.2128, 0.7128, 0], ["N", "4h", 0.1722, 0.6722, 0.5], ["N", "8i", 0.0301, 0.3325, 0.8051], ["N", "8i", 0.1062, 0.8909, 0.734]], "relaxed_in": "r²SCAN", "starting_structure": "a calculated one from the Materials Project"}, "ground_state": {"method": "r²SCAN", "program": "our DFT code", "energy_above_hull_meV_per_atom": 0, "magnetic_order": "none"}, "notes_on_the_results": {"notes": ["Charges from +1 to −1 were calculated, in a supercell of 104 atoms whose images lie 11.2 Å apart. There, at one mean-value k-point, away from Γ, VASP relaxed eight defect structures with PBEsol, and then, with r²SCAN, the best at each charge that the defect held. A relaxation stops, often at its first step in the second functional, once it is predicted to gain under 4 meV more in the first or 8 meV in the second, and that gain is counted. One that runs out of steps may have up to 50 meV left. The size correction (after Kumagai and Oba) uses a static permittivity of 17.3 to 18.5 by axis. Of two sites it is on the one that is lowest at a charge of −1, by 0.14 eV in PBEsol. Its other charges were started only there, and on another site its levels may differ.", "VASP then ran DD-RSH-CAM on two of the defect's structures and on the perfect cell, with the atoms held. Those are the states that were stable in r²SCAN or might become so, and the hybrid hasn't tested any other charge. The valence-band top is the perfect cell's highest level, moved by r²SCAN's step from its k-point to the true top, and the gap of 4.0 eV is DD-RSH-CAM's by our DFT code. DD-RSH-CAM's share of exact exchange falls from 100% at short range to 18% at long range, which is the inverse of the crystal's electronic permittivity, and is half way between at 0.4 Å.", "As the Fermi level rises through the gap, the defect's charge goes from 0 to −1. (0/−1) lies 0.85 eV above the valence-band top and 3.14 eV below the conduction-band bottom. No positive state was found to be stable in the gap (but no starting structure put a second hole into the first one's distortion).", "Counting from the valence-band top, the study from r²SCAN's energies, in HSE06's gap of 3.5 eV, has (0/−1) at 0.56 eV. That puts (0/−1) 2.98 eV below HSE06's conduction-band bottom. That study's energy at a charge of 0 isn't plain r²SCAN's, whose self-interaction tends to spread a carrier. The trapped hole's energy is taken from its orbital, as calculated in the same structure without that carrier.", "At a charge of −1, one Li atom nearby moves 1.1 Å, to lie between two empty sites, and then has 3 N at 1.89 to 2.10 Å. At a charge of 0, with one unpaired electron and 66% of the atoms' spin on one N, its 4 nearest N (at first 2.06 to 2.24 Å away) move about 0.1 Å outwards, and its nearest Li (at first 2.16 Å away) moves about 0.5 Å inwards.", "At a charge of 0, DD-RSH-CAM leaves a force of 0.9 eV/Å, net of any in the perfect cell, on an atom, so that state might gain up to some tenths of an eV by relaxing. With self-interaction taken out, the study in r²SCAN traps a hole 0.56 eV from the valence-band top, at a charge of 0. Methods can differ by half an eV or more on such a carrier, even on one structure.", "Much of the conduction-band bottom lies on La, whose 4f levels r²SCAN misplaces, so the defect's levels are less sure than usual.", "The study in r²SCAN has these doubts, which the hybrid hasn't tested. With the Fermi level at the valence-band top, Si on Li's site and a distant vacancy of Si together cost 5.8 eV less, so there this vacancy may turn into such a pair."], "on_the_method": {"known_error": "This sort of defect wasn't checked systematically, but donors' levels deeper than 0.1 eV were 0.4 eV from measured ones on average, and anion vacancies' 0.2 eV."}}, "run_times": {"this_property": ["Our DFT code, r²SCAN DFPT permittivity and Born charges with their ground state (52 atoms, 24 k-points, further k-points of its own for the field's response): 54 s on 16 vCPUs (Intel Xeon).", "Our DFT code, RPA@r²SCAN dielectric matrix at one q-point with its ground state (52 atoms, 2 k-points, 2,841 empty bands, 100 eV screening cutoff): 7.3 min on 16 vCPUs (Intel Xeon).", "Our DFT code, DD-RSH-CAM single point (52 atoms, 12 k-points): 3.2 min on 32 vCPUs (Intel Xeon).", "Our DFT code, DD-RSH-CAM's screened stand-in single point with band energies (52 atoms, 12 k-points, bands at 2 k-points): 6.7 min on 32 vCPUs (Intel Xeon).", "Our DFT code, r²SCAN single point (52 atoms, 12 k-points): 20 s on 4 vCPUs (Intel Xeon).", "Our DFT code, HSE06 single point with band energies (52 atoms, 12 k-points, bands at 2 k-points): 3.7 min on 32 vCPUs (Intel Xeon).", "Our DFT code, r²SCAN single point with band energies (52 atoms, 32 k-points, bands at 4 k-points): 20 s on 16 vCPUs (Intel Xeon).", "Our DFT code, r²SCAN DFPT Γ-point phonons, permittivity and Born charges with their ground state (52 atoms, 24 k-points, further k-points of its own for the field's response): 1.8 min on 16 vCPUs (AMD EPYC).", "pydefect, finite-size charge corrections, 15 runs: 2 to 7 s each on 4 vCPUs (AMD EPYC), summing to 51 s.", "Its runs, timed or not, include those on the perfect crystal, and the semilocal search for the defect's structures."]}}